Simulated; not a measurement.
{"formula": "Li2TlBi", "space_group": "Fm-3m", "property": "orbital make-up of the electronic states", "method": {"name": "r²SCAN, with Löwdin's projections of the states", "program": "our DFT code", "known_error": "In our tests on 61 crystals, our DFT code and VASP agreed within 0.05 eV on a centre and 1 point on a share nine times in ten, but another choice of orbitals often changes a share by 10 to 60% of itself, and typically moves a centre by 0.1 eV, or by 0.3 for an early metal's d and 0.7 for a metal's p."}, "notes": ["Our DFT code projects the states on free atoms' orbitals, made orthogonal by Löwdin's method, and our own script averages over energy, so counts and shares are approximate.", "A shell's centre is the mean energy of the middle 80% of its filled states, over all its element's atoms, and its marks are the means around their 10% and 90% points. Its count includes its share of the bonds, so a formally empty shell has one too.", "Energies are from the valence-band top, and states are counted down to −17 eV. A shell may have gaps between its marks, so its centre is a mean and needn't be a level. Weight in a distant band can pull a mark far out, and the centre too.", "The shares of the highest filled and the lowest empty state are means over any states that are degenerate with them. Those within 0.3 eV can differ, since a flatter band nearby can outweigh that state.", "The rest of the states lies in shells that aren't named, such as most elements' outer s, or in no orbital, as between the atoms. Most metals' empty p shells aren't projected on, so their neighbours' counts and shares take in part of that weight.", "These states are calculated without spin–orbit coupling, which would split Bi 6p and Tl 6p, and could mix or swap the make-up of the band edges.", "The remaining notes are on the crystal's structure and ground state.", "The ground state's two gaps alone don't show whether spin–orbit coupling has inverted the bands.", "Without spin–orbit coupling, the gap in r²SCAN of a compound of Pb, Bi or Po can be far wider than the real one, as it is in PbTe and Bi₂Te₃."], "structure": {"cell": {"a": 7.154}, "sites": [["Li", "8c", 0.25, 0.25, 0.25], ["Tl", "4a", 0, 0, 0], ["Bi", "4b", 0.5, 0.5, 0.5]], "relaxed_in": "r²SCAN", "starting_structure": "a calculated one from the Materials Project"}, "values": {"filled_shells": {"Tl 6s": {"electrons_per_atom": 1.8, "centre_eV": -6.02, "lower_mark_eV": -7.1, "upper_mark_eV": -1.1}, "Tl 6p": {"electrons_per_atom": 1.8, "centre_eV": -2.46, "lower_mark_eV": null, "upper_mark_eV": -1.0}, "Bi 6s": {"electrons_per_atom": 1.7, "centre_eV": -10.5, "lower_mark_eV": -11.4, "upper_mark_eV": -7.2}, "Bi 6p": {"electrons_per_atom": 3.9, "centre_eV": -1.89, "lower_mark_eV": -4.6, "upper_mark_eV": -0.6}}, "shares_within_0.3_eV_of_the_valence_band_top_percent": {"Bi 6p": 59, "Tl 6s": 23, "Tl 6p": 8, "Bi 6s": 1, "the rest": 8}, "shares_within_0.3_eV_of_the_conduction_band_bottom_percent": {"Tl 6p": 51, "Bi 6s": 19, "Bi 6p": 11, "Tl 6s": 3, "the rest": 17}, "shares_of_the_highest_filled_state_percent": {"Bi 6p": 52, "Tl 6s": 37, "the rest": 11}, "shares_of_the_lowest_empty_state_percent": {"Tl 6p": 55, "Bi 6s": 24, "the rest": 21}}, "ground_state": {"method": "r²SCAN", "program": "our DFT code", "energy_above_hull_meV_per_atom": 12, "magnetic_order": "none"}, "notes_on_the_results": {"notes": ["Part of Tl 6p lies far down, among the s bands, which pull its lower mark down to −7.6 eV, so that isn't given as a value."]}, "run_times": {"this_property": ["Our DFT code, r²SCAN single point with density of states (4 atoms, 7×7×7 k-mesh, 14×14×14 k-mesh for the density of states): 6 s on 4 vCPUs (Intel Xeon)."]}}